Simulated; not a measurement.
{"formula": "SrPt2Ga2", "space_group": "I4/mmm", "property": "Bader charges", "method": {"name": "r²SCAN, with Bader's analysis of the density", "program": "our DFT code", "known_error": "In our tests on over 100 crystals, our DFT code's and VASP's mean charges of an element differed by 0.01 e in the median, and by about 0.3 e at most, in perchlorates, where our DFT code's match a calculation with all the electrons."}, "notes": ["A Bader charge is not an oxidation state: in a salt it's usually smaller, and in an alloy it also counts how the atoms share the space.", "Our own script averages the atoms' charges, and gives any maximum of the density on a bond between two like atoms of a non-metal or metalloid to those atoms.", "Electrons between the atoms, as in an electride, count as an atom's unless the density has a maximum there.", "The values leave out spin–orbit coupling."], "caution": "The crystal's structure or ground state is in some doubt; see the notes after the results.", "values": {"mean_charges_e": {"Sr": 1.44, "Pt": -1.28, "Ga": 0.56}, "mean_basin_volumes_Å3": {"Sr": 18.0, "Pt": 26.5, "Ga": 14.7}}, "structure": {"cell": {"a": 4.302, "c": 10.844}, "sites": [["Sr", "2a", 0, 0, 0], ["Pt", "4e", 0, 0, 0.3739], ["Ga", "4d", 0, 0.5, 0.25]], "relaxed_in": "r²SCAN", "starting_structure": "a calculated one from the Alexandria database"}, "ground_state": {"method": "r²SCAN", "program": "our DFT code", "energy_above_hull_meV_per_atom": 35, "magnetic_order": "none"}, "notes_on_the_results": {"notes": ["The remaining notes are on the crystal's structure and ground state.", "The crystal lies 35 meV per atom above another structure of this formula, one from Alexandria in space group P4/nmm."]}, "run_times": {"this_property": ["Our DFT code, r²SCAN single point with Bader charges (5 atoms, 864 k-points): 10 s on 4 vCPUs (AMD EPYC)."]}}